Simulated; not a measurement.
{"formula": "Pd3Au2Ga", "space_group": "Cmmm", "property": "optical response and colour of a metal", "method": {"name": "r²SCAN", "program": "dft", "known_error": "In our tests on 21 metals, its reflectance near 633 nm missed the measured one by 4 percentage points in the median, but by 19 to 28 in copper, TiN and AuAl₂, and in an earlier test by 38 in VN."}, "notes": ["The spectrum is that of independent particles, without local fields or spin–orbit coupling. The free electrons' damping isn't calculated, but taken as 0.1 eV. The transitions between bands are smeared by 0.1 eV, and their lifetimes, which would smooth peaks and dips, are left out.", "A reflectance is a flat surface's at normal incidence, and the colour is that of its mirror reflection in daylight. They and ε are means over polarisations. The film is free-standing and has that mean ε, and the sunlight is AM1.5G. The sphere is far smaller than the wavelength, and a value for a range is a mean over photon energy.", "r²SCAN puts the filled d bands of Au too high, so any transitions from them begin too low, in a true metal by some tenths of an eV.", "The lowest plasmon is taken as the first energy at which ε₁ rises through zero with an ε₂ under 2, or under 5 if that zero is sharp."], "structure": {"cell": {"a": 4.195, "b": 12.59, "c": 7.102}, "sites": [["Pd", "4k", 0, 0, 0.2585], ["Pd", "8n", 0, 0.3254, 0.2782], ["Au", "2b", 0.5, 0, 0], ["Au", "2c", 0.5, 0, 0.5], ["Au", "4i", 0, 0.1673, 0], ["Ga", "4j", 0, 0.1578, 0.5]], "relaxed_in": "r²SCAN", "starting_structure": "a calculated one from the Alexandria database"}, "values": {"unscreened_plasma_energy_of_free_electrons_eV": 5.17, "least_unscreened_plasma_energy_over_polarisations_eV": 4.1, "polarisation_of_plasmon_and_onset": "along c", "lowest_plasmon_eV": null, "interband_onset_eV": null, "reflectance_percent": {"450 nm": 54, "550 nm": 59, "633 nm": 60, "650 nm": 61}, "permittivity_at_633_nm": {"ε1": -6.9, "ε2": 17}, "interband_ε2": {"0.5 eV": 89, "0.75 eV": 44, "1 eV": 38, "1.25 eV": 27, "1.5 eV": 20, "2 eV": 16, "3 eV": 9.1, "5 eV": 5.8}, "plasmonic_quality_−ε1/ε2_at_633_nm": 0.4, "colour_CIELAB": {"L*": 81, "a*": -1, "b*": 4, "C*": 4}, "sunlight_absorbed_by_an_opaque_piece_percent": 34, "daylight_through_a_10_nm_film_percent": 28, "width_of_hyperbolic_range_eV": 0.0, "absorption_of_a_small_sphere_in_water_um2_per_um3": {"400 to 700 nm": 21, "700 to 1350 nm": 4.7}, "mean_interband_ε2_from_800_to_2500_nm": 39}, "ground_state": {"method": "r²SCAN", "program": "dft", "energy_above_hull_meV_per_atom": 14, "magnetic_order": "none"}, "notes_on_the_results": {"notes": ["The free electrons' plasma energy is 5.17 eV (5.3 along a, 4.1 along b and 5.9 along c). The plasmon is given for light polarised along c, where the crystal conducts best. That polarisation's ε₁ first rises through zero at 4.68 eV, but with an ε₂ of 5.4 that is too damped to count as a plasmon. That polarisation has no plasmon up to 24 eV.", "For light polarised along c, the ε₂ of the transitions between bands is already over 1 at 0.3 eV, the lowest energy that is looked at, so no onset is given.", "At 633 nm, depending on the polarisation, it reflects 59% along a, 62% along b and 59% along c, a contrast of 3 points.", "The absorption of a small sphere of it in water has no strong, clear peak between 0.5 and 5 eV, but rises to 63 μm² per μm³ by 5 eV. The sphere's plasmon needs ε₁ near −3.5 and a small ε₂.", "From 4.14 eV to 4.67 eV, ε₁ is negative for one polarisation and positive for another, and that is the widest of several such stretches. But to count as hyperbolic it has to be larger in size than ε₂ in both, and no such range is 0.05 eV wide. Within that stretch it comes nearest at 4.54 eV, where ε is 0.36 + 6.3i along a, 0.30 + 6.1i along b and −0.32 + 5.5i along c."]}, "run_times": {"this_property": ["r²SCAN single point with independent-particle optics (12 atoms, 324 k-points, 194 bands, k·p interpolation between the k-points): 3.8 min on 4 vCPUs (AMD EPYC)."]}}